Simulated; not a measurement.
{"formula": "MgPd15Sb4", "space_group": "P4/mmm", "property": "orbital make-up of the electronic states", "method": {"name": "r²SCAN, with Löwdin's projections of the states", "program": "our DFT code", "known_error": "In our tests on 61 crystals, our DFT code and VASP agreed within 0.05 eV on a centre and 1 point on a share nine times in ten, but another choice of orbitals often changes a share by 10 to 60% of itself, and typically moves a centre by 0.1 eV, or by 0.3 for an early metal's d and 0.7 for a metal's p."}, "notes": ["Our DFT code projects the states on free atoms' orbitals, made orthogonal by Löwdin's method, and our own script averages over energy, so counts and shares are approximate.", "A shell's centre is the mean energy of the middle 80% of its filled states, over all its element's atoms, and its marks are the means around their 10% and 90% points. Its count includes its share of the bonds, so a formally empty shell has one too.", "Energies are from the Fermi level, and states are counted down to −12 eV, or −17 for Sb 5s and Sb 5p. A shell may have gaps between its marks, so its centre is a mean and needn't be a level. Weight in a distant band can pull a mark far out, and the centre too.", "Densities of states are of both spins, and are converged to about 5%, except beside narrow peaks and in dips. Those at the Fermi level are averaged over about 0.1 eV, so beside a steep edge they take in its tail.", "The rest of the states lies in shells that aren't named, such as most elements' outer s, or in no orbital, as between the atoms. Most metals' empty p shells aren't projected on, so their neighbours' counts and shares take in part of that weight.", "These states are calculated without spin–orbit coupling, which would split Sb 5p."], "structure": {"cell": {"a": 4.015, "c": 19.908}, "sites": [["Mg", "1a", 0, 0, 0], ["Pd", "1c", 0.5, 0.5, 0], ["Pd", "2e", 0, 0.5, 0.5], ["Pd", "2h", 0.5, 0.5, 0.2013], ["Pd", "2h", 0.5, 0.5, 0.4002], ["Pd", "4i", 0, 0.5, 0.0981], ["Pd", "4i", 0, 0.5, 0.2993], ["Sb", "2g", 0, 0, 0.1911], ["Sb", "2g", 0, 0, 0.3975]], "relaxed_in": "r²SCAN", "starting_structure": "a calculated one from the Alexandria database"}, "values": {"filled_shells": {"Pd 4d": {"electrons_per_atom": 9.4, "centre_eV": -3.04, "lower_mark_eV": -5.1, "upper_mark_eV": -1.3}, "Sb 5s": {"electrons_per_atom": 1.6, "centre_eV": -10.09, "lower_mark_eV": -11.7, "upper_mark_eV": -1.8}, "Sb 5p": {"electrons_per_atom": 3.0, "centre_eV": -5.08, "lower_mark_eV": -6.6, "upper_mark_eV": -1.6}}, "states_at_the_fermi_level_per_eV_per_atom": 0.41, "mean_states_per_eV_per_atom_in_ranges_from_the_fermi_level": {"−1.5 to 0 eV": 0.72, "−0.3 to 0 eV": 0.26, "0 to 0.3 eV": 0.59, "0 to 1.5 eV": 0.43}, "shares_at_the_fermi_level_percent": {"Pd 4d": 55, "Sb 5p": 28, "Sb 5s": 2, "the rest": 15}, "states_at_the_fermi_level_per_eV_per_atom_of_its_element": {"Pd 4d": 0.3, "Sb 5s": 0.042, "Sb 5p": 0.56}}, "ground_state": {"method": "r²SCAN", "program": "our DFT code", "energy_above_hull_meV_per_atom": 35, "magnetic_order": "none"}, "notes_on_the_results": {"notes": ["Within 1.5 eV of the Fermi level the density of states, per eV and atom and averaged over about 0.1 eV, is highest (1.43) at the lower end of that range. Within 1.5 eV of the Fermi level it is lowest (0.23) at −0.20 eV."]}, "run_times": {"this_property": ["Our DFT code, r²SCAN single point with density of states (20 atoms, 243 k-points, 1,024-point k-mesh for the density of states): 62 s on 16 vCPUs (Intel Xeon)."]}}